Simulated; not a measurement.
{"formula": "TiMo2", "space_group": "I4/mmm", "property": "orbital make-up of the electronic states", "method": {"name": "r²SCAN, with Löwdin's projections of the states", "program": "our DFT code", "known_error": "In our tests on 61 crystals, our DFT code and VASP agreed within 0.05 eV on a centre and 1 point on a share nine times in ten, but another choice of orbitals often changes a share by 10 to 60% of itself, and typically moves a centre by 0.1 eV, or by 0.3 for an early metal's d and 0.7 for a metal's p."}, "notes": ["Our DFT code projects the states on free atoms' orbitals, made orthogonal by Löwdin's method, and our own script averages over energy, so counts and shares are approximate.", "A shell's centre is the mean energy of the middle 80% of its filled states, over all its element's atoms, and its marks are the means around their 10% and 90% points. Its count includes its share of the bonds, so a formally empty shell has one too.", "Energies are from the Fermi level, and states are counted down to −17 eV. A shell may have gaps between its marks, so its centre is a mean and needn't be a level. Weight in a distant band can pull a mark far out, and the centre too.", "Densities of states are of both spins, and are converged to about 5%, except beside narrow peaks and in dips. Those at the Fermi level are averaged over about 0.1 eV, so beside a steep edge they take in its tail.", "The rest of the states lies in shells that aren't named, such as most elements' outer s, or in no orbital, as between the atoms. Most metals' empty p shells aren't projected on, so their neighbours' counts and shares take in part of that weight."], "structure": {"cell": {"a": 3.136, "c": 9.575}, "sites": [["Ti", "2a", 0, 0, 0], ["Mo", "4e", 0, 0, 0.3264]], "relaxed_in": "r²SCAN", "starting_structure": "a calculated one from the Open Quantum Materials Database"}, "values": {"filled_shells": {"Ti 3d": {"electrons_per_atom": 2.8, "centre_eV": -1.53, "lower_mark_eV": -3.4, "upper_mark_eV": -0.3}, "Mo 4d": {"electrons_per_atom": 5.3, "centre_eV": -2.09, "lower_mark_eV": -3.8, "upper_mark_eV": -0.5}}, "states_at_the_fermi_level_per_eV_per_atom": 0.71, "mean_states_per_eV_per_atom_in_ranges_from_the_fermi_level": {"−1.5 to 0 eV": 1.27, "−0.3 to 0 eV": 1.0, "0 to 0.3 eV": 0.63, "0 to 1.5 eV": 0.54}, "shares_at_the_fermi_level_percent": {"Mo 4d": 43, "Ti 3d": 37, "the rest": 19}, "states_at_the_fermi_level_per_eV_per_atom_of_its_element": {"Ti 3d": 0.79, "Mo 4d": 0.46}}, "ground_state": {"method": "r²SCAN", "program": "our DFT code", "energy_above_hull_meV_per_atom": 0, "magnetic_order": "none"}, "notes_on_the_results": {"notes": ["Within 1.5 eV of the Fermi level the density of states, per eV and atom and averaged over about 0.1 eV, is highest (1.65) at −0.50 eV. It stays above half of that from −1.98 to −0.08 eV, which reaches beyond those 1.5 eV. Within 1.5 eV of the Fermi level it is lowest (0.43) at +0.75 eV."]}, "run_times": {"this_property": ["Our DFT code, r²SCAN single point with density of states (3 atoms, 12×12×12 k-mesh, 22×22×22 k-mesh for the density of states): 19 s on 4 vCPUs (AMD EPYC)."]}}